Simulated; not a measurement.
{"formula": "AuInSe2", "space_group": "P4_2/m", "property": "electric field gradients and quadrupole couplings", "method": {"name": "r²SCAN+rVV10", "program": "dft", "known_error": "These runs use's own PAW data, which differ from the ground state's."}, "notes": ["The gradients are for atoms at rest. Vzz is the tensor's principal value of largest size. A coupling is the size of eQVzz/h, for the isotope's tabulated quadrupole moment Q (Stone, IAEA, INDC(NDS)-0833, 2021).", "Spin–orbit coupling is left out, which can move the gradients at and beside Au and In. In our tests it moved some heavy elements' by next to nothing, and Bi's in Bi₂Se₃ by over half.", "The remaining notes are on the crystal's structure and ground state.", "The gap in r²SCAN+rVV10 is typically 20 to 30% too narrow, by our tests."], "caution": "The crystal's structure or ground state is in some doubt; see the notes after the results.", "structure": {"cell": {"a": 5.904, "c": 6.926}, "sites": [["Au", "2c", 0, 0.5, 0], ["In", "2e", 0, 0, 0.25], ["Se", "4j", 0.2753, 0.1963, 0]], "relaxed_in": "r²SCAN+rVV10", "starting_structure": "a calculated one from the Open Quantum Materials Database"}, "values": {"sites": {"Au": {"Vzz_1e21_V_per_m2": -52.7, "asymmetry": 0.11, "Vzz_axis": "at right angles to c (towards a neighbouring Se)", "isotope": "197Au", "quadrupole_coupling_size_MHz": 697, "highest_NQR_line_MHz": 349}, "In": {"Vzz_1e21_V_per_m2": -5.12, "asymmetry": 0.0, "isotope": "115In", "quadrupole_coupling_size_MHz": 95.6, "highest_NQR_line_MHz": 15.9}, "Se": {"Vzz_1e21_V_per_m2": -4.19, "asymmetry": 0.72}}}, "ground_state": {"method": "r²SCAN+rVV10", "program": "dft", "energy_above_hull_meV_per_atom": 64, "magnetic_order": "none"}, "notes_on_the_results": {"notes": ["Among the atoms of Au, Vzz lies along 2 different directions.", "By Löwdin's projections in the DFT code, Au's d orbitals hold 9.71 electrons, and dxy + dx²−y² − (dxz + dyz)/2 − dz² is +0.21, with z along the axis of Vzz. These counts move charge from anions to cations, so they compare only between sites with like neighbours, and to about 0.03 electron. A positive imbalance makes Vzz more positive, but uneven p orbitals, which aren't counted, often outweigh it.", "The gradient at Au is less sure than the known error says. Those of linear gold(I) were 11 to 38% too small, and those of square-planar gold(III) up to 1.9 mm/s off, most of all where the measured one is near zero.", "The remaining notes are on the crystal's structure and ground state.", "Another structure of this formula, one from OQMD in space group I-42m, lies 49 meV per atom below the crystal."]}, "run_times": {"this_property": ["r²SCAN+rVV10 single point with electric field gradients (8 atoms, 150 k-points): 18 s on 4 vCPUs (Intel Xeon).", "r²SCAN+rVV10 single point (8 atoms, 150 k-points): 22 s on 4 vCPUs (AMD EPYC).", "Together these used 2.7 vCPU-minutes."]}}